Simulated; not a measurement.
{"formula": "CrRh2Cu", "space_group": "Pmmm", "property": "relaxed structure and formation energy", "method": {"name": "r²SCAN", "program": "dft", "known_error": "On magnetic metals in our tests, it missed measured formation enthalpies by 0.08 eV per atom and volumes by 2% on average. Its competing phases and elements may have used any of our builds. Put on one zero, their energies agreed within 0.13 meV per atom in nine of ten, but about one magnetic run in fifty ended in another state."}, "notes": ["A learned potential took the relaxation's first steps, and DFT finished it. No distortion of lower symmetry was looked for, except any that an order of spins or orbitals brings, so the crystal may be unstable against one.", "The hull is built from a list of measured and predicted phases of these elements, in the same method. Most of those were relaxed by a learned potential and then loosely by DFT, which in a few left the potential's cell as it was.", "In our tests the cohesive energies of 22 transition metals missed by 0.4 eV per atom on average, and a compound carries its elements' errors in proportion.", "The states at the Fermi level are averaged over about 0.1 eV.", "The formation energy is relative to antiferromagnetic bcc Cr, fcc Rh and fcc Cu.", "r²SCAN puts the magnetic metals Cr, Fe and Co too low in energy beside many of their compounds, so one that has been made can seem unstable, most of all where that element is among its competing phases. In our tests, the formation energies of CoSb, Co₂P, Zr₂Co, HfCo₂, FeGe, FeSi and Cr₃Si lay about 0.1 to 0.2 eV per atom above measured ones, but those of Pt's alloys with Cr or Fe (CrPt₃, FePt, FePt₃ and Fe₃Pt) lay about as far below.", "r²SCAN can give a metal moments that are too large, or that the real one lacks, and can choose the wrong order."], "values": {"formation_energy_eV_per_atom": -0.064, "energy_above_hull_meV_per_atom": 51, "cohesive_energy_eV_per_atom": 4.63, "band_gap_eV": 0.0, "states_at_fermi_level_per_eV_per_atom": 0.81, "unenhanced_sommerfeld_coefficient_mJ_per_K2_per_mol_of_atoms": 1.91, "density_g_per_cm3": 10.22, "volume_Å3_per_atom": 13.05, "magnetic_order": "antiferromagnetic", "kind_of_order_is_decided_in_this_method": true, "net_moment_μB_per_formula_unit": 0.0, "dimensions_of_bonding": 3, "is_polar": false, "nearest_neighbours_Å": {"Rh–Cu": 2.61, "Cr–Rh": 2.62}, "neighbours": {"Cr": "8 Rh at 2.62 Å, 2 Cu at 2.71 Å and 2 Cr at 2.71 Å [cuboctahedron]", "Rh": "4 Cu at 2.61 Å, 4 Cr at 2.62 Å and 4 Rh (1 at 2.69, 2 at 2.71 and 1 at 2.72 Å) [cuboctahedron]", "Cu": "8 Rh at 2.61 Å, 2 Cr at 2.71 Å and 2 Cu at 2.71 Å [cuboctahedron]"}, "lowest_mixture_of_other_formulas": [{"formula": "CrRh3", "space_group": "Pm-3m", "share_of_atoms": 0.5, "formation_energy_eV_per_atom": -0.155, "structure_is_from": "the Materials Project"}, {"formula": "CrRh", "space_group": "P4/mmm", "share_of_atoms": 0.25, "formation_energy_eV_per_atom": -0.15, "structure_is_by_analogy": true}, {"formula": "Cu", "share_of_atoms": 0.25}], "energy_above_that_mixture_meV_per_atom": 51}, "structure": {"cell": {"a": 2.715, "b": 3.553, "c": 5.413}, "sites": [["Cr", "1a", 0, 0, 0], ["Rh", "2t", 0.5, 0.5, 0.2512], ["Cu", "1c", 0, 0, 0.5]], "relaxed_in": "r²SCAN", "before_relaxation": {"source": "a calculated one from the Alexandria database", "space_group": "Pmmm", "cell": {"a": 2.763, "b": 3.474, "c": 5.519}, "sites": [["Cr", "1a", 0, 0, 0], ["Rh", "2t", 0.5, 0.5, 0.2469], ["Cu", "1c", 0, 0, 0.5]]}}, "notes_on_the_results": {"notes": ["Another structure of this formula, one built by analogy with a form of VRh₂Cu, in space group Fm-3m, lies 31 meV per atom above the crystal."]}, "run_times": {"relaxation_and_ground_state": ["The learned potential PET-OMat, first guess at the structure, which DFT may not use (4 atoms): 8 s on 4 vCPUs (Intel Xeon).", "r²SCAN single point, 13 runs: from 7 s (4 atoms, 864 k-points, spin-polarised, light settings) to 32 s (8 atoms, 432 k-points, spin-polarised, light settings) on 4 vCPUs, summing to 3.1 min.", "r²SCAN single point, 2 runs (spin-polarised): 9 s (16 atoms, 216 k-points, light settings) and 21 s (8 atoms, 810 k-points) on 16 vCPUs.", "r²SCAN relaxation, 4 runs (spin-polarised): from 6 s (4 atoms, 700 k-points, 5 steps) to 22 s (4 atoms, 3,978 k-points, 5 steps) on 16 vCPUs, summing to 54 s.", "r²SCAN single point with band energies (8 atoms, 810 k-points, bands at 332 k-points, spin-polarised): 18 s on 16 vCPUs (Intel Xeon).", "Together these used 40 vCPU-minutes."]}}